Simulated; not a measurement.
{"material": "amorphous Ta₀.₉B₀.₁O₂.₄ on Si", "family": "amorphous insulators on silicon, germanium and other cubic channels", "design": {"channel": "Si", "host": "Ta", "guest": "B", "share": 0.1, "nitrogen": 0}, "what": "one periodic stack of amorphous Ta₀.₉B₀.₁O₂.₄ and Si(001), with two interfaces", "formula": "Ta29B3O93Si88", "method": "A stack is periodic, with two abrupt interfaces on Si(001), and has no native oxide, interlayer, hydrogen or fixed charge. The insulator has just enough extra anions to take the electrons of the faces' cut bonds. The insulator was melted and quenched between the faces by the learned potential PET-MAD, with every mass set to 25 u, under restraints that keep the channel whole, its back bonds free of anions, the anions apart and the film unpolarised. Then r²SCAN relaxed it for up to about eight steps at one k-point, with the channel's inner planes held, and lined up the two sides by the potentials at their atoms. The insulator's edges are medians over 6 cells of the glass alone, which PET-MAD quenched and r²SCAN relaxed. They are from PBE0 with 1/ε∞ of exact exchange, in one snapshot of PET-MAD's zero-point and 300 K vibrations. The channel's edges are HSE06's at r²SCAN's lattice, with the valence edge raised as spin–orbit coupling raises r²SCAN's. The code is our DFT code, but for the channel's lattice and spin–orbit shift and the glass's ε∞, which are VASP's.", "check_against_measurements": {"summary": "This method failed its check, against internal photoemission from one group on 12 channels and photoemission from seven groups on silicon. Between channels, a change in the insulator's conduction edge over the channel's valence edge was 0.68 eV off (root mean square), where 0.5 was allowed and predicting no change gives 0.70. A change of insulator was 0.69 eV off for electrons, against 0.64, and 0.87 for holes, against 0.92. Without silica, both were about twice as far off as predicting no change. Against internal photoemission, the conduction edges of insulators other than silica lay 0.5 eV too low on silicon, on average, and 0.5 eV too high on germanium. Barriers for holes were 0.7 eV too high on average, and Al₂O₃'s and HfO₂'s on silicon 0.9 to 2.3 eV too high. Nine of the alloy channels weren't compared, SiGe among them. The channel's gap, which the barrier for electrons subtracts, is unchecked, as are the density, the permittivity and the bonds.", "properties": {}}, "caveats": ["The potential feels no long-range field, and it sets where the ions near the interface end up, and so the interface's dipole. Melting eight pairs again in r²SCAN moved their mean barriers by up to 0.7 eV, and the standard errors leave that out.", "A stack has a gap if r²SCAN gives it over 0.3 eV at its one k-point. The others are averaged in, and the mean is unsound if they are the majority.", "By our own rule, a cell is partly crystallised if its cations' strongest Bragg peak is over half a perfect crystal's. Glassy ones have 0.15 to 0.4 of it, and some lie between.", "The hybrid's gaps of these glasses can miss those of real films by about 2 eV either way. Silica's is 9.9 eV against a measured 8.9 (Afanas'ev and Stesmans, 2000)."], "against_photoemission": "This very pair wasn't compared. In the check's Ta₂O₅ on Si, the barrier for holes is 0.53 eV above one group's measured value. This design may miss by another amount.", "this_stack": {"electron_barrier_ev": 0.088, "hole_barrier_ev": 4.385, "r2scan_gap_at_one_k_point_ev": 0.074}, "mean_of_all_stacks": {"electron_barrier_ev": 0.536, "hole_barrier_ev": 3.937, "percent_with_a_gap": 80.0}, "partly_crystallised": false, "strongest_bragg_peak_of_the_cations": 0.296, "mean_atom_of_the_channel_faces": {"bonds_to_insulator_anions": 2.0, "bonds_to_insulator_cations": 0.0, "bonds_along_the_face": 0.0, "share_with_under_four_bonds": 0.0}, "largest_force_left_ev_angstrom": 0.14, "quench_ps": 13.8, "structure_from_learned_potential": {"lattice_angstrom": [[10.88, 0.0, 0.0], [0.0, 10.88, 0.0], [0.0, 0.0, 34.682]], "sites_fractional": [["Si", 0.0236, 0.0193, 0.3914], ["Si", 0.2298, 0.223, 0.3935], ["Si", 0.9637, 0.4921, 0.394], ["Si", 0.2559, 0.784, 0.3936], ["Si", 0.4618, 0.9893, 0.3944], ["Si", 0.7586, 0.286, 0.3943], ["Si", 0.5249, 0.5182, 0.3934], ["Si", 0.7287, 0.7245, 0.3921], ["Si", 0.1199, 0.3789, 0.3586], ["Si", 0.3656, 0.1232, 0.3502], ["Si", 0.1251, 0.8824, 0.3494], ["Si", 0.3697, 0.6283, 0.3584], ["Si", 0.6256, 0.3833, 0.3501], ["Si", 0.869, 0.1308, 0.3577], ["Si", 0.6178, 0.8794, 0.358], ["Si", 0.8661, 0.6239, 0.3498], ["Si", 0.9985, 0.2516, 0.3164], ["Si", 0.2496, 0.0003, 0.3105], ["Si", 0.9987, 0.7499, 0.3135], ["Si", 0.2481, 0.5004, 0.3173], ["Si", 0.499, 0.2501, 0.3141], ["Si", 0.7477, 0.0008, 0.3171], ["Si", 0.4975, 0.7503, 0.3164], ["Si", 0.749, 0.4998, 0.3106], ["Si", 0.125, 0.125, 0.2745], ["Si", 0.375, 0.375, 0.2745], ["Si", 0.125, 0.625, 0.2745], ["Si", 0.375, 0.875, 0.2745], ["Si", 0.625, 0.125, 0.2745], ["Si", 0.875, 0.375, 0.2745], ["Si", 0.625, 0.625, 0.2745], ["Si", 0.875, 0.875, 0.2745], ["Si", 0.0, 0.0, 0.2353], ["Si", 0.25, 0.25, 0.2353], ["Si", 0.0, 0.5, 0.2353], ["Si", 0.25, 0.75, 0.2353], ["Si", 0.5, 0.0, 0.2353], ["Si", 0.75, 0.25, 0.2353], ["Si", 0.5, 0.5, 0.2353], ["Si", 0.75, 0.75, 0.2353], ["Si", 0.125, 0.375, 0.1961], ["Si", 0.375, 0.125, 0.1961], ["Si", 0.125, 0.875, 0.1961], ["Si", 0.375, 0.625, 0.1961], ["Si", 0.625, 0.375, 0.1961], ["Si", 0.875, 0.125, 0.1961], ["Si", 0.625, 0.875, 0.1961], ["Si", 0.875, 0.625, 0.1961], ["Si", 0.0, 0.25, 0.1568], ["Si", 0.25, 0.0, 0.1568], ["Si", 0.0, 0.75, 0.1568], ["Si", 0.25, 0.5, 0.1568], ["Si", 0.5, 0.25, 0.1568], ["Si", 0.75, 0.0, 0.1568], ["Si", 0.5, 0.75, 0.1568], ["Si", 0.75, 0.5, 0.1568], ["Si", 0.125, 0.125, 0.1176], ["Si", 0.375, 0.375, 0.1176], ["Si", 0.125, 0.625, 0.1176], ["Si", 0.375, 0.875, 0.1176], ["Si", 0.625, 0.125, 0.1176], ["Si", 0.875, 0.375, 0.1176], ["Si", 0.625, 0.625, 0.1176], ["Si", 0.875, 0.875, 0.1176], ["Si", 0.9994, 0.9974, 0.0774], ["Si", 0.2545, 0.246, 0.0787], ["Si", 0.9996, 0.4957, 0.0809], ["Si", 0.2552, 0.7478, 0.0777], ["Si", 0.5014, 0.9921, 0.0772], ["Si", 0.7547, 0.244, 0.078], ["Si", 0.4976, 0.496, 0.0789], ["Si", 0.7495, 0.7508, 0.0782], ["Si", 0.1186, 0.3669, 0.0431], ["Si", 0.3724, 0.1142, 0.0386], ["Si", 0.1253, 0.8686, 0.0391], ["Si", 0.3729, 0.6142, 0.0379], ["Si", 0.6187, 0.3629, 0.0417], ["Si", 0.8723, 0.1162, 0.0361], ["Si", 0.6211, 0.8636, 0.0359], ["Si", 0.8735, 0.6158, 0.0428], ["Si", 0.0168, 0.2329, 0.0004], ["Si", 0.2216, 0.0169, 0.9993], ["Si", 0.0202, 0.7139, 0.0048], ["Si", 0.219, 0.5044, 0.0033], ["Si", 0.5242, 0.212, 0.0019], ["Si", 0.7292, 0.0043, 0.9963], ["Si", 0.5203, 0.7075, 0.9974], ["Si", 0.7291, 0.505, 0.0065], ["O", 0.6766, 0.4621, 0.8284], ["O", 0.3628, 0.8813, 0.4074], ["O", 0.6073, 0.2167, 0.813], ["O", 0.3181, 0.8911, 0.6664], ["O", 0.2554, 0.4183, 0.9669], ["Ta", 0.4925, 0.2547, 0.4445], ["O", 0.9498, 0.7691, 0.9687], ["Ta", 0.8639, 0.3768, 0.9251], ["O", 0.8535, 0.3414, 0.6006], ["O", 0.079, 0.0486, 0.7662], ["Ta", 0.9888, 0.7597, 0.444], ["O", 0.3828, 0.8302, 0.8928], ["O", 0.4665, 0.2573, 0.9606], ["O", 0.6316, 0.7363, 0.6648], ["Ta", 0.979, 0.1124, 0.8264], ["Ta", 0.1084, 0.1507, 0.7247], ["Ta", 0.9055, 0.7058, 0.7524], ["O", 0.6407, 0.4851, 0.6212], ["O", 0.1142, 0.2252, 0.8243], ["Ta", 0.7088, 0.8659, 0.8254], ["O", 0.6368, 0.7133, 0.8091], ["O", 0.2206, 0.5191, 0.7705], ["O", 0.4307, 0.3371, 0.8766], ["O", 0.0277, 0.9463, 0.8261], ["O", 0.215, 0.0053, 0.8747], ["O", 0.489, 0.4326, 0.4291], ["B", 0.703, 0.61, 0.9055], ["O", 0.4362, 0.684, 0.6307], ["Ta", 0.4519, 0.7869, 0.6762], ["O", 0.1226, 0.6129, 0.9907], ["Ta", 0.8096, 0.8085, 0.5909], ["O", 0.4404, 0.0952, 0.8726], ["O", 0.2328, 0.5474, 0.6919], ["O", 0.644, 0.7636, 0.578], ["Ta", 0.1516, 0.8788, 0.685], ["O", 0.1624, 0.7551, 0.4299], ["O", 0.7972, 0.9111, 0.6363], ["O", 0.6716, 0.2504, 0.4297], ["O", 0.9308, 0.5926, 0.8444], ["O", 0.6247, 0.6253, 0.4064], ["O", 0.0733, 0.0317, 0.6818], ["O", 0.0221, 0.7653, 0.7061], ["O", 0.1881, 0.278, 0.753], ["O", 0.8663, 0.385, 0.4076], ["O", 0.1338, 0.7513, 0.6463], ["O", 0.9996, 0.4949, 0.9185], ["O", 0.3996, 0.3687, 0.7255], ["Ta", 0.4113, 0.6548, 0.9068], ["Ta", 0.0761, 0.5999, 0.8853], ["O", 0.4013, 0.6063, 0.8516], ["O", 0.5953, 0.6393, 0.885], ["O", 0.984, 0.5515, 0.7194], ["O", 0.1509, 0.4825, 0.8467], ["O", 0.2528, 0.9831, 0.9545], ["B", 0.8705, 0.1521, 0.8883], ["O", 0.7575, 0.057, 0.7156], ["O", 0.8182, 0.7591, 0.4287], ["O", 0.1226, 0.123, 0.4061], ["O", 0.2105, 0.875, 0.7361], ["O", 0.0025, 0.9706, 0.9274], ["O", 0.8027, 0.6516, 0.6173], ["O", 0.6273, 0.1127, 0.9887], ["Ta", 0.0833, 0.6104, 0.6759], ["Ta", 0.6049, 0.6492, 0.6186], ["O", 0.2339, 0.6295, 0.907], ["O", 0.0102, 0.7534, 0.8935], ["Ta", 0.8272, 0.464, 0.6305], ["O", 0.5399, 0.903, 0.8378], ["O", 0.8425, 0.8031, 0.7915], ["O", 0.7685, 0.697, 0.924], ["O", 0.6952, 0.9963, 0.7893], ["Ta", 0.1382, 0.8793, 0.7874], ["O", 0.8232, 0.5573, 0.7673], ["O", 0.8245, 0.0988, 0.856], ["O", 0.0617, 0.7292, 0.7804], ["O", 0.0007, 0.1546, 0.8855], ["O", 0.7435, 0.4911, 0.9044], ["O", 0.2305, 0.2274, 0.9174], ["O", 0.7482, 0.3247, 0.7553], ["O", 0.9825, 0.2935, 0.9596], ["O", 0.8056, 0.4166, 0.6835], ["O", 0.8345, 0.8871, 0.541], ["Ta", 0.549, 0.5797, 0.825], ["O", 0.8735, 0.1575, 0.7865], ["O", 0.7889, 0.8684, 0.8721], ["O", 0.6302, 0.6063, 0.9912], ["O", 0.4153, 0.6879, 0.7168], ["O", 0.4903, 0.2587, 0.4938], ["Ta", 0.3794, 0.9394, 0.8541], ["O", 0.9777, 0.7772, 0.4977], ["Ta", 0.3745, 0.208, 0.7514], ["Ta", 0.8774, 0.8393, 0.9235], ["O", 0.957, 0.7401, 0.5665], ["O", 0.463, 0.7339, 0.9553], ["O", 0.0001, 0.5157, 0.6405], ["O", 0.3145, 0.2579, 0.4295], ["O", 0.8045, 0.212, 0.9155], ["O", 0.8914, 0.354, 0.8624], ["O", 0.5522, 0.9262, 0.6926], ["O", 0.7723, 0.9437, 0.956], ["Ta", 0.3506, 0.5271, 0.7375], ["O", 0.3473, 0.3274, 0.8028], ["O", 0.9854, 0.4005, 0.7863], ["O", 0.4962, 0.0753, 0.4302], ["O", 0.9882, 0.9289, 0.4277], ["O", 0.9825, 0.2671, 0.7145], ["O", 0.7917, 0.7931, 0.7183], ["Ta", 0.1442, 0.0677, 0.9177], ["O", 0.1193, 0.1262, 0.9879], ["O", 0.9919, 0.5853, 0.4304], ["O", 0.2798, 0.8539, 0.8148], ["O", 0.4752, 0.5455, 0.7768], ["O", 0.7916, 0.4248, 0.9727], ["O", 0.5389, 0.1654, 0.741], ["B", 0.9286, 0.8035, 0.5331], ["Ta", 0.8542, 0.4608, 0.8239], ["Ta", 0.1639, 0.3805, 0.8043], ["O", 0.4373, 0.5007, 0.9294], ["Ta", 0.8823, 0.4016, 0.732], ["O", 0.2844, 0.1181, 0.7142], ["Ta", 0.4542, 0.222, 0.8366], ["Ta", 0.3589, 0.3407, 0.929], ["O", 0.3746, 0.1043, 0.7981], ["Ta", 0.7247, 0.9159, 0.6883], ["Ta", 0.6992, 0.1523, 0.7665]]}, "structure_after_r2scan": {"lattice_angstrom": [[10.88, 0.0, 0.0], [0.0, 10.88, 0.0], [0.0, 0.0, 34.682]], "sites_fractional": [["Si", 0.031, 0.0185, 0.3893], ["Si", 0.2362, 0.2212, 0.3925], ["Si", 0.9691, 0.4895, 0.3923], ["Si", 0.264, 0.7837, 0.3907], ["Si", 0.4686, 0.9878, 0.3926], ["Si", 0.7645, 0.2842, 0.393], ["Si", 0.5311, 0.516, 0.3929], ["Si", 0.7351, 0.7213, 0.3913], ["Si", 0.1254, 0.3773, 0.3582], ["Si", 0.3709, 0.1227, 0.3494], ["Si", 0.1305, 0.8819, 0.3477], ["Si", 0.3753, 0.6255, 0.3579], ["Si", 0.6296, 0.3815, 0.3497], ["Si", 0.8733, 0.1291, 0.3573], ["Si", 0.6242, 0.8776, 0.3578], ["Si", 0.8705, 0.6221, 0.3489], ["Si", 0.0008, 0.252, 0.3162], ["Si", 0.2527, 0.0026, 0.3096], ["Si", 0.0003, 0.7506, 0.313], ["Si", 0.2504, 0.5006, 0.3166], ["Si", 0.5011, 0.2512, 0.3135], ["Si", 0.7502, 0.001, 0.3165], ["Si", 0.5003, 0.7506, 0.3162], ["Si", 0.75, 0.5001, 0.3101], ["Si", 0.125, 0.125, 0.2745], ["Si", 0.375, 0.375, 0.2745], ["Si", 0.125, 0.625, 0.2745], ["Si", 0.375, 0.875, 0.2745], ["Si", 0.625, 0.125, 0.2745], ["Si", 0.875, 0.375, 0.2745], ["Si", 0.625, 0.625, 0.2745], ["Si", 0.875, 0.875, 0.2745], ["Si", 0.0, 0.0, 0.2353], ["Si", 0.25, 0.25, 0.2353], ["Si", 0.0, 0.5, 0.2353], ["Si", 0.25, 0.75, 0.2353], ["Si", 0.5, 0.0, 0.2353], ["Si", 0.75, 0.25, 0.2353], ["Si", 0.5, 0.5, 0.2353], ["Si", 0.75, 0.75, 0.2353], ["Si", 0.125, 0.375, 0.1961], ["Si", 0.375, 0.125, 0.1961], ["Si", 0.125, 0.875, 0.1961], ["Si", 0.375, 0.625, 0.1961], ["Si", 0.625, 0.375, 0.1961], ["Si", 0.875, 0.125, 0.1961], ["Si", 0.625, 0.875, 0.1961], ["Si", 0.875, 0.625, 0.1961], ["Si", 0.0, 0.25, 0.1568], ["Si", 0.25, 0.0, 0.1568], ["Si", 0.0, 0.75, 0.1568], ["Si", 0.25, 0.5, 0.1568], ["Si", 0.5, 0.25, 0.1568], ["Si", 0.75, 0.0, 0.1568], ["Si", 0.5, 0.75, 0.1568], ["Si", 0.75, 0.5, 0.1568], ["Si", 0.125, 0.125, 0.1176], ["Si", 0.375, 0.375, 0.1176], ["Si", 0.125, 0.625, 0.1176], ["Si", 0.375, 0.875, 0.1176], ["Si", 0.625, 0.125, 0.1176], ["Si", 0.875, 0.375, 0.1176], ["Si", 0.625, 0.625, 0.1176], ["Si", 0.875, 0.875, 0.1176], ["Si", 0.9988, 0.9993, 0.0777], ["Si", 0.2528, 0.2489, 0.0783], ["Si", 0.9983, 0.498, 0.0801], ["Si", 0.255, 0.7492, 0.0782], ["Si", 0.4991, 0.9963, 0.077], ["Si", 0.7525, 0.2472, 0.0781], ["Si", 0.497, 0.4973, 0.0786], ["Si", 0.7484, 0.7533, 0.0781], ["Si", 0.1205, 0.372, 0.0414], ["Si", 0.374, 0.1227, 0.0371], ["Si", 0.1285, 0.874, 0.0397], ["Si", 0.3731, 0.6183, 0.0378], ["Si", 0.62, 0.3683, 0.0405], ["Si", 0.8716, 0.1202, 0.0367], ["Si", 0.6202, 0.8695, 0.0358], ["Si", 0.8747, 0.6226, 0.0417], ["Si", 0.0162, 0.2348, 0.0011], ["Si", 0.2223, 0.023, 0.9997], ["Si", 0.0243, 0.7227, 0.0052], ["Si", 0.2203, 0.5127, 0.002], ["Si", 0.5246, 0.2223, 0.9995], ["Si", 0.7265, 0.0136, 0.9975], ["Si", 0.5198, 0.7143, 0.9981], ["Si", 0.7278, 0.5149, 0.0062], ["O", 0.686, 0.5178, 0.8221], ["O", 0.3687, 0.881, 0.4057], ["O", 0.621, 0.2694, 0.8088], ["O", 0.3336, 0.9479, 0.6551], ["O", 0.2606, 0.4367, 0.9632], ["Ta", 0.5003, 0.2515, 0.4438], ["O", 0.9637, 0.7905, 0.9688], ["Ta", 0.8721, 0.3916, 0.9259], ["O", 0.8834, 0.394, 0.5981], ["O", 0.1187, 0.1161, 0.7517], ["Ta", 0.9991, 0.7574, 0.4418], ["O", 0.4206, 0.8614, 0.8937], ["O", 0.4715, 0.2753, 0.9575], ["O", 0.6634, 0.8027, 0.6605], ["Ta", 0.0008, 0.1936, 0.82], ["Ta", 0.1429, 0.2246, 0.7127], ["Ta", 0.9252, 0.7805, 0.7514], ["O", 0.6798, 0.5548, 0.6124], ["O", 0.144, 0.2905, 0.8148], ["Ta", 0.7372, 0.9441, 0.8281], ["O", 0.6623, 0.7839, 0.8143], ["O", 0.2492, 0.5964, 0.7648], ["O", 0.4178, 0.3696, 0.8712], ["O", 0.076, 0.0333, 0.8162], ["O", 0.2306, 0.0101, 0.8774], ["O", 0.4968, 0.4299, 0.4288], ["B", 0.7194, 0.6239, 0.9024], ["O", 0.4817, 0.7647, 0.6189], ["Ta", 0.4803, 0.8629, 0.6653], ["O", 0.1217, 0.6192, 0.9888], ["Ta", 0.8753, 0.8656, 0.5905], ["O", 0.4231, 0.1415, 0.8606], ["O", 0.2496, 0.6401, 0.6885], ["O", 0.7116, 0.8343, 0.5747], ["Ta", 0.1715, 0.9468, 0.6772], ["O", 0.1699, 0.7523, 0.4265], ["O", 0.8488, 0.9731, 0.6357], ["O", 0.6784, 0.2482, 0.4288], ["O", 0.9441, 0.6067, 0.8428], ["O", 0.631, 0.6229, 0.4061], ["O", 0.1067, 0.1035, 0.6709], ["O", 0.0414, 0.8407, 0.7021], ["O", 0.2189, 0.3534, 0.7429], ["O", 0.871, 0.384, 0.4064], ["O", 0.1279, 0.8238, 0.6383], ["O", 0.0133, 0.4923, 0.9122], ["O", 0.4293, 0.4602, 0.7171], ["Ta", 0.4197, 0.6783, 0.9058], ["Ta", 0.0829, 0.6188, 0.8829], ["O", 0.417, 0.6643, 0.8478], ["O", 0.6089, 0.6554, 0.8841], ["O", 0.9909, 0.6279, 0.7134], ["O", 0.172, 0.5395, 0.8394], ["O", 0.254, 0.9893, 0.9543], ["B", 0.8753, 0.1722, 0.8795], ["O", 0.7778, 0.1238, 0.7103], ["O", 0.8268, 0.7556, 0.4275], ["O", 0.1294, 0.1208, 0.4052], ["O", 0.2453, 0.9377, 0.7268], ["O", 0.0012, 0.998, 0.9225], ["O", 0.8456, 0.7153, 0.6208], ["O", 0.627, 0.1218, 0.9859], ["Ta", 0.0965, 0.6829, 0.671], ["Ta", 0.6517, 0.7216, 0.6129], ["O", 0.2447, 0.6537, 0.9043], ["O", 0.0185, 0.7688, 0.8936], ["Ta", 0.8574, 0.519, 0.627], ["O", 0.5706, 0.9742, 0.8419], ["O", 0.8638, 0.8747, 0.7916], ["O", 0.7827, 0.7089, 0.9225], ["O", 0.6955, 0.0524, 0.7816], ["Ta", 0.1775, 0.9557, 0.7789], ["O", 0.8478, 0.6283, 0.7658], ["O", 0.8336, 0.1108, 0.8471], ["O", 0.0867, 0.8123, 0.775], ["O", 0.0046, 0.1873, 0.8783], ["O", 0.7655, 0.506, 0.8986], ["O", 0.2364, 0.2394, 0.9162], ["O", 0.7922, 0.3953, 0.7587], ["O", 0.9761, 0.295, 0.9599], ["O", 0.8198, 0.4736, 0.6792], ["O", 0.9257, 0.9337, 0.542], ["Ta", 0.57, 0.6478, 0.8233], ["O", 0.8961, 0.1936, 0.777], ["O", 0.8025, 0.8967, 0.8748], ["O", 0.6296, 0.6143, 0.9891], ["O", 0.4499, 0.764, 0.7066], ["O", 0.4998, 0.2511, 0.4934], ["Ta", 0.3982, 0.9704, 0.855], ["O", 0.0042, 0.7793, 0.4958], ["Ta", 0.4061, 0.2911, 0.7396], ["Ta", 0.8841, 0.8579, 0.925], ["O", 0.9899, 0.7503, 0.5645], ["O", 0.4611, 0.7457, 0.956], ["O", 0.0308, 0.5652, 0.6383], ["O", 0.3224, 0.2549, 0.4285], ["O", 0.8069, 0.2414, 0.9039], ["O", 0.9032, 0.3537, 0.8338], ["O", 0.5799, 0.0029, 0.6786], ["O", 0.7762, 0.9544, 0.9571], ["Ta", 0.382, 0.6146, 0.7322], ["O", 0.377, 0.3999, 0.7939], ["O", 0.0216, 0.4722, 0.7755], ["O", 0.5039, 0.0734, 0.4286], ["O", 0.9948, 0.925, 0.4247], ["O", 0.0077, 0.3367, 0.7068], ["O", 0.81, 0.8627, 0.7174], ["Ta", 0.1537, 0.0806, 0.9186], ["O", 0.1194, 0.1312, 0.9859], ["O", 0.0009, 0.5829, 0.4282], ["O", 0.3174, 0.9181, 0.808], ["O", 0.499, 0.6355, 0.7723], ["O", 0.7889, 0.4401, 0.9698], ["O", 0.574, 0.2546, 0.7323], ["B", 0.9806, 0.8203, 0.5316], ["Ta", 0.8579, 0.5009, 0.812], ["Ta", 0.1909, 0.452, 0.7942], ["O", 0.4456, 0.5192, 0.9251], ["Ta", 0.9103, 0.4674, 0.7258], ["O", 0.3189, 0.2047, 0.7008], ["Ta", 0.4591, 0.2741, 0.8273], ["Ta", 0.3636, 0.3603, 0.926], ["O", 0.3915, 0.1796, 0.7824], ["Ta", 0.7544, 0.9816, 0.6829], ["Ta", 0.7204, 0.2064, 0.7628]]}, "definitions": "The barrier for holes is the channel's valence edge less the insulator's, and that for electrons is the insulator's conduction edge less the channel's. By our own rule, the glass's valence edge passes over one filled level for every 20 anions, which in oxides usually puts it 0.2 to 0.7 eV under the highest, and with nitrogen can put it further. Its conduction edge passes over up to as many empty levels that are spread over fewer than ten atoms.", "run_times": ["r²SCAN and HSE06 on the channel's crystal in our DFT code (8 atoms): 26 s on 16 vCPUs (Intel Xeon).", "melt, quench and vibrations of the glass with PET-MAD, 6 runs (102 atoms): 1,317 to 2,329 s each on 4 vCPUs (AMD EPYC, Intel Xeon).", "r²SCAN relaxation of the glass in our DFT code, 6 runs (102 atoms): 221 to 754 s each on 16 vCPUs (AMD EPYC, Intel Xeon).", "levels of the glass in our DFT code, once with HSE06 and twice with dielectric-dependent PBE0, 6 runs (102 atoms): 272 to 365 s each on 16 vCPUs (AMD EPYC, Intel Xeon).", "melt and quench of the insulator on the channel with PET-MAD, 10 runs (213 atoms): 473 to 894 s each on 16 vCPUs (Intel Xeon).", "r²SCAN relaxation of the stack in our DFT code, 10 runs (213 atoms): 121 to 299 s each on 16 vCPUs (AMD EPYC, Intel Xeon)."]}